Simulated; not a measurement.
{"formula": "CrTe2", "space_group": "P-3m1", "property": "sound speeds, the Debye temperature, and rough estimates of the thermal conductivity", "method": {"name": "Christoffel's equation for sound, starting from the crystal as relaxed in vdW-DF2", "program": "VASP 6.6.1", "run_in": "vdW-DF2", "by_quantity": ["Debye temperature, longitudinal speed of sound, transverse speed of sound: vdW-DF2, from the elastic constants"], "in_general": "The elastic constants, from strained cells in the ground state's own method, give the speeds and the Debye temperature. Cahill's model gives the conductivity of a glass, and Slack's formula a rough one for the crystal, with no scattering calculated and the anharmonicity guessed from Poisson's ratio. In our test on 51 measured crystals, with r²SCAN's elastic constants, Slack's was typically off by a factor of 2.6, either way. The ground state's own program gives the stresses. Our own scripts fit the elastic constants to them, and apply the published formulas.", "caveats": ["The ground state's runs didn't search the filling of the open d or f shell, so a state of lower energy, perhaps with a gap, may have been missed."]}, "values": {"longitudinal_sound_speed_of_a_polycrystal_in_km/s": 2.74, "shear_sound_speed_of_a_polycrystal_in_km/s": 1.39, "Debye_mean_of_the_sound_speeds_in_km/s": 1.48, "highest_sound_speed_in_any_direction_in_km/s": 3.28, "lowest_sound_speed_in_any_direction_in_km/s": 0.95, "acoustic_impedance_of_a_polycrystal_in_MRayl": 15.6, "Debye_temperature_from_the_elastic_constants_in_K": 142, "least_lattice_thermal_conductivity_at_300_K_by_Cahill's_model_in_W/(m_K)": 0.31, "lattice_thermal_conductivity_at_300_K_by_Slack's_formula_in_W/(m_K)": null}, "structure": {"cell": {"a": 3.993, "c": 6.487}, "sites": [["Cr", "1a", 0, 0, 0], ["Te", "2d", "1/3", "2/3", 0.2429]], "relaxed_in": "vdW-DF2", "starting_structure": "a calculated one from the Materials Project"}, "notes_on_the_results": {"notes": ["Sound, from the elastic constants by VASP's vdW-DF2: in a polycrystal 2.74 km/s lengthwise and 1.39 in shear, from a bulk modulus of 27.9 GPa, a shear modulus of 11.0 GPa and a density of 5.70 g/cm³. Its acoustic impedance is 15.6 MRayl.", "The three waves' speeds in km/s are 3.27, 1.96 and 0.95 along a; 2.40, 1.00 and 1.00 along c. Over all directions they range from 0.95 to 3.28.", "Debye temperature: 142 K, from a mean speed of 1.48 km/s, which is over the single crystal's directions and weights the slowest waves most.", "Cahill's model gives 0.31 W/(m K) at 300 K for the conductivity that its lattice would have as a glass, which is roughly the least that it could have.", "In vdW-DF2 it is a metal, whose electrons carry and scatter heat, so Slack's estimate is left out."]}, "run_times": {"this_calculation": ["The learned potential PET-OMat, finite-difference Hessian to precondition DFT's relaxation, 5 runs (3 atoms): 13 s each on 4 vCPUs (AMD EPYC), summing to 65 s.", "VASP, vdW-DF2 relaxation in a fixed cell for the elastic constants, 5 runs (3 atoms, 4,332 k-points, spin-polarised): from 6.9 min (2 steps) to 35 min (4 steps) on 16 vCPUs (AMD EPYC), summing to 1.9 h.", "Together these used 31 vCPU-hours."]}}